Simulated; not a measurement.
{"material": "amorphous Zr₅₄Ca₄₆", "nominal_atomic_percent": {"Ca": 46.0, "Zr": 54.0}, "how_its_cells_were_made": "The learned potential PET-MAD-S 1.6 cooled 6 melts of about 100 atoms (starting temperature 2100 to 2300 K) at 23 to 26 K/ps, with its pressure corrected to DFT's, to 45% of their starting temperature, and then to 300 K in a few ps. VASP, in r²SCAN at one k-point, without spin, then relaxed each glass's atoms and volume at 0 K. So fast a quench leaves more disorder than a real glass has, and the composition may really crystallise or unmix.", "caution": "Some of these results are doubtful; see the notes after them.", "cell": "Number 2 of 6. One cell's values scatter about the glass's.", "atoms_in_the_cell": {"Ca": 46, "Zr": 54}, "structure": {"method": "A learned potential's quench, relaxed in r²SCAN by VASP.", "cubic_cell_side_angstrom": 14.767, "positions_angstrom": {"Ca": [[10.91, 1.36, 4.19], [11.38, 10.41, 13.88], [9.71, 5.54, 11.73], [11.34, 3.47, 14.43], [13.17, 6.53, 13.31], [3.75, 8.76, 11.37], [14.74, 4.76, 1.52], [8.75, 12.95, 3.51], [5.35, 9.99, 3.8], [11.89, 0.81, 11.9], [0.72, 14.68, 4.4], [8.78, 13.22, 11.86], [10.61, 13.85, 0.06], [12.37, 12.46, 3.14], [5.97, 1.0, 10.63], [4.19, 3.12, 14.35], [0.85, 6.45, 10.03], [0.26, 9.74, 12.23], [13.35, 8.5, 1.71], [3.4, 11.23, 14.49], [9.71, 9.18, 3.73], [4.87, 13.46, 2.87], [11.84, 8.43, 10.31], [13.48, 1.11, 1.55], [9.52, 7.45, 0.3], [5.5, 8.03, 0.72], [7.59, 11.14, 0.44], [8.19, 2.46, 12.76], [2.3, 6.51, 14.03], [12.73, 3.98, 10.42], [13.31, 9.7, 5.39], [14.28, 13.09, 13.75], [5.42, 11.98, 11.3], [10.86, 5.1, 2.81], [7.33, 4.74, 0.9], [8.19, 9.24, 11.95], [0.41, 2.77, 13.24], [8.57, 1.52, 1.5], [5.95, 14.5, 14.36], [2.13, 8.14, 2.67], [2.57, 14.42, 11.62], [3.8, 4.37, 11.03], [2.31, 0.21, 0.89], [1.26, 11.6, 2.83], [6.36, 6.15, 12.52], [1.12, 2.46, 9.67]], "Zr": [[4.04, 6.95, 5.2], [3.39, 5.39, 7.73], [7.15, 4.03, 9.49], [8.34, 7.08, 8.8], [9.3, 2.05, 9.55], [6.56, 5.27, 6.82], [12.37, 14.04, 6.45], [11.63, 4.15, 5.91], [10.38, 5.05, 8.49], [9.13, 0.05, 6.74], [6.72, 6.52, 3.91], [1.83, 14.47, 8.04], [2.19, 9.97, 6.03], [1.02, 7.08, 6.57], [6.32, 13.56, 5.95], [10.43, 11.9, 6.36], [2.77, 11.29, 8.83], [5.09, 10.86, 6.94], [4.01, 0.81, 5.43], [9.66, 11.09, 9.37], [6.79, 9.78, 9.06], [11.57, 1.88, 7.94], [13.52, 6.14, 4.66], [2.51, 2.8, 3.23], [12.17, 12.09, 11.11], [1.96, 3.12, 6.39], [12.52, 11.29, 8.34], [1.63, 5.32, 4.2], [7.01, 1.0, 4.36], [3.14, 12.64, 5.86], [5.34, 2.3, 2.56], [14.2, 4.56, 7.25], [4.24, 5.22, 2.47], [10.66, 13.93, 9.11], [6.54, 1.67, 7.27], [14.33, 1.5, 6.96], [9.45, 6.35, 5.81], [14.23, 3.21, 4.45], [4.79, 3.76, 5.13], [0.31, 9.52, 8.53], [12.43, 6.98, 7.18], [8.9, 3.3, 6.82], [4.54, 13.95, 8.28], [13.65, 14.36, 9.29], [7.89, 10.73, 6.28], [6.52, 8.12, 6.57], [3.32, 8.33, 8.03], [10.21, 9.07, 7.29], [7.43, 12.88, 8.54], [7.84, 3.81, 4.1], [0.18, 12.29, 6.96], [4.22, 2.59, 8.17], [0.35, 12.24, 10.04], [5.64, 6.87, 9.34]]}}, "density": {"method": "The volume that VASP's r²SCAN gave after the learned potential's quench.", "known_error": "Against 31 measured amorphous metals it was 3% high on average, and its root-mean-square error in a change was 9%.", "g_per_cm3": 3.49}, "resistivity": {"method": "Calculated by the Kubo–Greenwood formula, in r²SCAN without spin, by our plane-wave PAW DFT code, at 500 eV on a shifted 3×3×3 mesh. The formula's delta function is broadened to a half-width of 0.1 eV at 1/e of its height. The conductivity is averaged over the axes. The structure is VASP's relaxed one, with no thermal motion, so the temperature enters only by the Fermi function. Spin–orbit coupling, localisation beyond the cell, and a real sample's impurities, voids and surfaces are left out.", "known_error": "It narrowly missed our bar on 93 measured amorphous metals with under 40% of Mn, Fe and Co. It was about 10% low on average, and the root-mean-square error of the logarithm was 26% (32% among films), against 53% for one constant. By a split made afterwards, the 71 that are based on transition metals give 21% against 28%, with 83% of clearly different pairs in the right order, where our bar is 85%. All ten that measure over 300 µΩ cm came out at 0.4 to 0.7 of that. Only one of the 93 held nitrogen, and none was a boride or phosphide of an early transition metal.", "at_300_k_microohm_cm": 163.0, "at_other_broadenings_microohm_cm": {"0.05 eV": 169.0, "0.2 eV": 163.0, "0.4 eV": 171.0}, "notes_on_the_results": {"cautions": ["Among the checked alloys that were calculated at 100 to 200 µΩ cm, one constant did as well as this method (22%), so a small difference from another such alloy may not be real."]}}, "density_of_states": {"method": "Our sums over the same levels, in r²SCAN without spin, by our plane-wave PAW DFT code, each broadened by exp(−x²/s²) with s = 0.15 eV, and counting both spins.", "known_error": "It wasn't checked against measurements. A measured Sommerfeld coefficient is larger than the bare one, by the electrons' coupling to vibrations and spins.", "at_the_fermi_level_per_ev_and_atom": 1.1}, "notes_on_the_results": {"caution": ["Some or all of this alloy's cells have partly unmixed, into domains about as wide as a cell. So the values can depend on the cell's size, and needn't be a uniform glass's."]}, "run_times": ["r²SCAN ground state and Kubo–Greenwood sums in our DFT code (100 atoms): 566 s on 16 vCPUs (AMD EPYC)."]}